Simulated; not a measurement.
{"formula": "GdOsIrSi2", "space_group": "I-4m2", "property": "relaxed structure and formation energy", "method": {"name": "r²SCAN", "program": "our DFT code", "known_error": "On alloys and other crystals with few anions or none in our tests, it missed measured formation enthalpies by 0.05 eV per atom and volumes by 1.5% on average. Its competing phases and elements may have used any of our builds. Put on one zero, their energies agreed within 0.13 meV per atom in nine of ten, but about one magnetic run in fifty ended in another state."}, "notes": ["A learned potential took the relaxation's first steps, and DFT finished it. No distortion of lower symmetry was looked for, except any that an order of spins or orbitals brings, so the crystal may be unstable against one.", "The values with spin–orbit coupling rest on a further run, with no atom moved and the spins started along c. All the others leave it out. In our tests on six compounds, our DFT code and VASP differed by 0.01 eV per atom on average in the coupling's effect on the formation energy.", "The hull is built from a list of measured and predicted phases of these elements, in the same method. Most of those were relaxed by a learned potential and then loosely by DFT, which in a few left the potential's cell as it was.", "In our tests the cohesive energies of 22 transition metals missed by 0.4 eV per atom on average, and a compound carries its elements' errors in proportion.", "The states at the Fermi level are averaged over about 0.1 eV.", "Our list of phases has no other structure of this formula, so none was compared.", "r²SCAN can choose the wrong magnetic order in a metal."], "values": {"formation_energy_eV_per_atom": -0.984, "energy_above_hull_meV_per_atom": 0, "cohesive_energy_eV_per_atom": 6.7, "band_gap_eV": 0.0, "states_at_fermi_level_per_eV_per_atom": 0.31, "unenhanced_sommerfeld_coefficient_mJ_per_K2_per_mol_of_atoms": 0.72, "density_g_per_cm3": 11.83, "volume_Å3_per_atom": 16.73, "magnetic_order": "antiferromagnetic", "kind_of_order_is_decided_in_this_method": true, "net_moment_μB_per_formula_unit": 0.0, "formation_energy_with_spin_orbit_eV_per_atom": -0.967, "band_gap_with_spin_orbit_eV": 0.0, "states_at_fermi_level_with_spin_orbit_per_eV_per_atom": 0.32, "dimensions_of_bonding": 3, "is_polar": false, "nearest_neighbours_Å": {"Ir–Si": 2.39, "Os–Si": 2.39, "Gd–Si": 3.18}, "neighbours": {"Gd": "8 Si at 3.18 Å, 4 Os at 3.20 Å and 4 Ir at 3.20 Å [2 more Si at 3.64 Å]", "Os": "4 Si at 2.39 Å, 4 Ir at 2.92 Å and 4 Gd at 3.20 Å", "Ir": "4 Si at 2.39 Å, 4 Os at 2.92 Å and 4 Gd at 3.20 Å", "Si": "2 Os at 2.39 Å, 2 Ir at 2.39 Å, 1 Si at 2.50 Å and 4 Gd at 3.18 Å [1 more Gd at 3.64 Å]"}, "lowest_mixture_of_other_formulas": [{"formula": "GdIr2Si2", "space_group": "I4/mmm", "share_of_atoms": 0.5, "formation_energy_eV_per_atom": -1.153, "structure_is_from": "the Materials Project"}, {"formula": "GdOs2Si2", "space_group": "I4/mmm", "share_of_atoms": 0.5, "formation_energy_eV_per_atom": -0.759, "structure_is_from": "the Materials Project"}], "energy_above_that_mixture_meV_per_atom": -28}, "structure": {"cell": {"a": 4.136, "c": 9.777}, "sites": [["Gd", "2a", 0, 0, 0], ["Os", "2c", 0, 0.5, 0.25], ["Ir", "2d", 0, 0.5, 0.75], ["Si", "4e", 0, 0, 0.3723]], "relaxed_in": "r²SCAN", "before_relaxation": {"source": "a calculated one from the Open Quantum Materials Database", "space_group": "I-4m2", "cell": {"a": 4.15, "c": 9.808}, "sites": [["Gd", "2a", 0, 0, 0], ["Os", "2c", 0, 0.5, 0.25], ["Ir", "2d", 0, 0.5, 0.75], ["Si", "4e", 0, 0, 0.3738]]}}, "notes_on_the_results": {"notes": ["The formation energy is relative to ferromagnetic hcp Gd, hcp Os, fcc Ir and diamond Si.", "The relaxed crystal is itself among the listed phases, one from OQMD."]}, "run_times": {"relaxation_and_ground_state": ["The learned potential PET-OMat, first guess at the structure, which DFT may not use (5 atoms): 9 s on 4 vCPUs (AMD EPYC).", "Our DFT code, r²SCAN single point, 6 runs (spin-polarised): from 9 s (5 atoms, 128 k-points) to 53 s (5 atoms, 1,152 k-points) on 4 vCPUs (Intel Xeon), summing to 2.8 min.", "Our DFT code, r²SCAN single point, 2 runs (10 atoms, spin-polarised): 14 s (256 k-points, light settings) and 24 s (576 k-points) on 16 vCPUs.", "Our DFT code, r²SCAN relaxation (5 atoms, 512 k-points, spin-polarised, 5 steps): 49 s on 4 vCPUs (Intel Xeon).", "Our DFT code, r²SCAN single point with band energies (10 atoms, 576 k-points, bands at 414 k-points, spin-polarised): 75 s on 16 vCPUs (Intel Xeon).", "Our DFT code, r²SCAN single point with density of states (10 atoms, 147 k-points, 1,176-point k-mesh for the density of states, spin-polarised): 61 s on 16 vCPUs (Intel Xeon).", "Our DFT code, r²SCAN+SOC single point with density of states (10 atoms, 147 k-points, 1,176-point k-mesh for the density of states): 83 s on 16 vCPUs (Intel Xeon).", "Together these used 84 vCPU-minutes."]}}